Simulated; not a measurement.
{"formula": "Tl2BeSnF6", "space_group": "P1", "property": "electric field gradients and quadrupole couplings", "method": {"name": "r²SCAN", "program": "dft", "known_error": "In our tests on 74 crystals, 83 quadrupole couplings of various elements lay typically 10% from the measured ones, and within 25% four times in five, though small ones can be far off."}, "notes": ["The gradients are for atoms at rest. Vzz is the tensor's principal value of largest size. A coupling is the size of eQVzz/h, for the isotope's tabulated quadrupole moment Q (Stone, IAEA, INDC(NDS)-0833, 2021). A site's number counts its element's sites in the structure's order.", "Spin–orbit coupling is left out, which can move the gradients at and beside Tl and Sn. In our tests it moved some heavy elements' by next to nothing, and Bi's in Bi₂Se₃ by over half.", "We haven't compared a gradient at Tl1 and Tl2 with measurement, so the known error doesn't cover it.", "The remaining notes are on the crystal's structure and ground state.", "Without spin–orbit coupling, the gap in r²SCAN of a halide of Tl or Pb is typically about 10% too narrow.", "With spin–orbit coupling a gap in r²SCAN is usually too narrow, so it needn't be nearer the real one than the gap without."], "caution": "The crystal's structure or ground state is in some doubt; see the notes after the results.", "values": {"sites": {"Tl1": {"Vzz_1e21_V_per_m2": 6.26, "asymmetry": 0.72}, "Tl2": {"Vzz_1e21_V_per_m2": -8.03, "asymmetry": 0.3}, "Be": {"Vzz_1e21_V_per_m2": -0.162, "asymmetry": 0.37, "Vzz_axis": "towards a neighbouring F", "isotope": "9Be", "quadrupole_coupling_size_MHz": 0.207, "highest_NQR_line_MHz": 0.106}, "Sn": {"Vzz_1e21_V_per_m2": -26.9, "asymmetry": 0.41}, "F1": {"Vzz_1e21_V_per_m2": 8.03, "asymmetry": 0.24}, "F2": {"Vzz_1e21_V_per_m2": 4.26, "asymmetry": 0.36}, "F3": {"Vzz_1e21_V_per_m2": 7.56, "asymmetry": 0.32}, "F4": {"Vzz_1e21_V_per_m2": 6.62, "asymmetry": 0.25}, "F5": {"Vzz_1e21_V_per_m2": 8.22, "asymmetry": 0.1}, "F6": {"Vzz_1e21_V_per_m2": 5.1, "asymmetry": 0.32}}}, "structure": {"cell": {"a": 5.704, "b": 5.237, "c": 6.969, "alpha": 110.6, "beta": 110.92, "gamma": 91.03}, "sites": [["Tl", "1a", 0, 0, 0], ["Tl", "1a", 0.2513, 0.8261, 0.5881], ["Be", "1a", 0.708, 0.5045, 1.0115], ["Sn", "1a", 0.6176, 1.2406, 0.3982], ["F", "1a", 0.5777, 0.3291, 1.0971], ["F", "1a", 0.5893, 0.76, 0.0003], ["F", "1a", 0.7184, 0.6634, 0.5478], ["F", "1a", 0.6913, 0.3049, 0.7755], ["F", "1a", 0.99, 0.2243, 0.4519], ["F", "1a", 0.9966, 0.5871, 0.1617]], "relaxed_in": "r²SCAN", "starting_structure": "a calculated one from the Alexandria database"}, "ground_state": {"method": "r²SCAN", "program": "dft", "energy_above_hull_meV_per_atom": 38, "magnetic_order": "none"}, "notes_on_the_results": {"notes": ["The remaining notes are on the crystal's structure and ground state.", "The crystal's relaxation moved far from the starting structure."]}, "run_times": {"this_property": ["r²SCAN single point with electric field gradients (10 atoms, 245 k-points): 9 s on 16 vCPUs (Intel Xeon)."]}}